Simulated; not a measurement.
{"formula": "TlCuPSe3", "space_group": "P2_1/c", "property": "band gap", "method": {"name": "HSE06, without phonons or spin–orbit coupling, but for the values that name the coupling", "program": "dft", "known_error": "In our tests on 56 compounds of Tl, Pb or Bi, HSE06 without spin–orbit coupling missed the measured gap by 0.5 eV on average, and was usually too wide."}, "notes": ["The change that spin–orbit coupling makes to the gap is from HSE06 made self-consistent with it.", "HSE06's band edges weren't searched for again with the coupling, so its gap with that may really be narrower.", "In our tests on 16 gaps under 4 eV, HSE06 with the coupling was 0.2 eV narrower than measured on average, and it can be 1 eV narrower in an ionic crystal."], "caution": "The crystal's structure or ground state is in some doubt; see the notes after the results.", "structure": {"cell": {"a": 7.634, "b": 9.256, "c": 11.476, "beta": 130.62}, "sites": [["Tl", "4e", 0.2149, 0.032, 0.2537], ["Cu", "4e", 0.4162, 0.164, 0.734], ["P", "4e", 0.426, 0.6019, 0.4297], ["Se", "4e", 0.1763, 0.5259, 0.1931], ["Se", "4e", 0.27, 0.2226, 1.0064], ["Se", "4e", 0.2707, 0.7236, 0.5093]], "relaxed_in": "r²SCAN", "starting_structure": "a measured one from the Crystallography Open Database"}, "values": {"band_gap_eV": 2.51, "gap_type": "direct", "valence_top_at": "Γ", "conduction_bottom_at": "Γ", "least_direct_gap_eV": 2.51, "band_gap_with_spin_orbit_eV": 2.14, "least_direct_gap_with_spin_orbit_eV": 2.14}, "ground_state": {"method": "r²SCAN", "program": "dft", "energy_above_hull_meV_per_atom": 0, "band_gap_eV": 1.92, "band_gap_with_spin_orbit_eV": 1.64, "magnetic_order": "none"}, "notes_on_the_results": {"notes": ["The remaining notes are on the crystal's structure and ground state.", "The ground state's band edges weren't searched for again with spin–orbit coupling, so its gap with that may be too wide."]}, "run_times": {"this_property": ["HSE06 single point with band energies (24 atoms, 3×3×3 k-mesh, bands at 9 k-points): 64 s on 32 vCPUs (Intel Xeon).", "HSE06 single point with band energies (24 atoms, 8 k-points, bands at 1 k-point): 17 s on 16 vCPUs (AMD EPYC).", "HSE06+SOC single point with band energies (24 atoms, 8 k-points, bands at 1 k-point): 5.2 min on 32 vCPUs (Intel Xeon).", "Together these used 3.4 vCPU-hours."]}}